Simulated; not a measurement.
{"formula": "Sr(OH)I", "space_group": "Pnma", "property": "Seebeck coefficient against doping and temperature", "of": {"carriers": "holes"}, "method": {"name": "Boltzmann equation at a constant relaxation time, on r²SCAN's bands with spin–orbit coupling", "program": "The DFT code and BoltzTraP2 26.3.1", "known_error": "In our only tests with gaps over 1 eV in r²SCAN, on three oxides and TiCoSb, whose gaps reach 2.2 eV, it fell short of all 14 measured coefficients, typically by a third. Our checks add no k-points between the lines that a note describes, so a value can occasionally be off by several times what they show, above all where many bands cross near an edge, as in a supercell."}, "notes": ["Each mass is that of one parabolic band with as many holes and the same conductivity or Seebeck coefficient.", "While one sign of carrier conducts, the coefficient depends on how the relaxation time changes with energy, and not on its length. The second set of values has scattering in proportion to the density of states, which in doped crystals missed measurements by more, nearly always falling short, and sometimes had the wrong sign.", "Doping only moves the Fermi level in the static crystal's bands, which is crude at 10²¹ per cm³. Phonon drag and polarons are left out, and whether the crystal can be so doped or so heated isn't calculated.", "The remaining notes are on the crystal's structure and ground state.", "The gap in r²SCAN is typically 20 to 30% too narrow, by our tests.", "With spin–orbit coupling a gap in r²SCAN is usually too narrow, so it needn't be nearer the real one than the gap without."], "caution": "Some of these results are doubtful; see the notes after them.", "structure": {"cell": {"a": 7.754, "b": 4.26, "c": 10.823}, "sites": [["Sr", "4c", 0.1779, 0.25, 0.0792], ["O", "4c", 0.3678, 0.25, 0.4692], ["H", "4c", 0.2834, 0.25, 0.4037], ["I", "4c", 0.4736, 0.25, 0.8203]], "relaxed_in": "r²SCAN", "starting_structure": "a calculated one from the Materials Project"}, "values": {"net_doping_per_cm3": [1e+18, 1e+19, 1e+20, 1e+21], "seebeck_coefficient_microvolt_per_K": {"300 K": [653, 456, 268, 90], "600 K": [739, 540, 343, 154], "900 K": [783, 584, 386, 193]}, "seebeck_coefficient_with_scattering_by_density_of_states_microvolt_per_K": {"300 K": [535, 340, 168, 67], "600 K": [668, 470, 277, 105], "900 K": [727, 529, 332, 147]}, "seebeck_coefficient_by_axis_microvolt_per_K": {"a": {"300 K": [595, 400, 238, 260], "600 K": [861, 663, 469, 279], "900 K": [875, 676, 477, 271]}, "b": {"300 K": [661, 464, 273, 82], "600 K": [726, 527, 329, 132], "900 K": [763, 564, 366, 170]}, "c": {"300 K": [585, 388, 199, 45], "600 K": [698, 500, 306, 147], "900 K": [773, 575, 379, 201]}}, "conductivity_over_relaxation_time_1e18_per_ohm_m_s": {"300 K": [0.019, 0.19, 1.9, 16], "600 K": [0.015, 0.15, 1.5, 13], "900 K": [0.012, 0.12, 1.2, 11]}, "conductivity_over_relaxation_time_by_axis_1e18_per_ohm_m_s": {"a": {"300 K": [0.0039, 0.038, 0.3, 2.4], "600 K": [0.0046, 0.046, 0.47, 5.8], "900 K": [0.0064, 0.064, 0.65, 7.2]}, "b": {"300 K": [0.051, 0.51, 5.0, 44], "600 K": [0.039, 0.39, 3.8, 32], "900 K": [0.029, 0.29, 2.9, 25]}, "c": {"300 K": [0.003, 0.03, 0.26, 1.0], "600 K": [0.0015, 0.015, 0.14, 0.99], "900 K": [0.0011, 0.011, 0.1, 0.9]}}, "fermi_level_below_the_valence_band_top_eV": {"300 K": [-0.12, -0.06, 0.01, 0.1], "600 K": [-0.31, -0.19, -0.07, 0.07], "900 K": [-0.53, -0.35, -0.17, 0.03]}, "conductivity_mass_in_electron_masses": {"300 K": [1.5, 1.5, 1.5, 1.8], "600 K": [1.9, 1.9, 1.9, 2.2], "900 K": [2.3, 2.3, 2.3, 2.6]}, "seebeck_mass_in_electron_masses": {"300 K": [3.4, 3.5, 3.7, 3.2], "600 K": [3.3, 3.3, 3.3, 3.2], "900 K": [3.1, 3.1, 3.1, 3.0]}, "highest_power_factor_over_relaxation_time_1e10_W_per_m_K2_s": {"300 K": 18, "600 K": 31, "900 K": 41}, "doping_at_that_power_factor_per_cm3": {"300 K": 4e+20, "600 K": 8e+20, "900 K": 1e+21}, "seebeck_coefficient_at_that_power_factor_microvolt_per_K": {"300 K": 168, "600 K": 175, "900 K": 193}, "gap_of_these_bands_eV": 4.36}, "ground_state": {"method": "r²SCAN", "program": "dft", "energy_above_hull_meV_per_atom": 0, "magnetic_order": "none"}, "notes_on_the_results": {"notes": ["The bands have a gap of 4.36 eV, against a gap of 4.54 eV without spin–orbit coupling.", "Within 0.3 eV of their top, the valence bands have maxima at Γ (one valley), at the zone-boundary point k = (0.5, 0, 0) (one valley, 0.06 eV lower), at the zone-boundary point k = (0, 0.5, 0.5) (one valley, 0.18 eV lower), at Γ (one valley, 0.20 eV lower) and further off at other points. Here k is in the reciprocal axes of the conventional cell. Valleys with a barrier of under 15 meV between them count as one. Where two bands cross, the interpolation can make the crossing look like a valley.", "The sums count the calculated bands' states within 1.2 eV of the band edges, with BoltzTraP2's limit on the Fermi function's argument (fd._FD_XMAX) set to 60. For the second set, our script finds the mean squared velocity at each energy in bins of 0.005 meV, on up to eight randomly shifted k-meshes.", "BoltzTraP2 interpolated the bands from 296 k-points that symmetry leaves distinct, and misses further points near the edges by about 1 meV. The crystal's lattice planes lie up to 10.8 Å apart, so each k-point near a band edge was put on a line of 12 across the zone, at right angles to those planes. As a check, the sums were repeated with lines of half as many, and with a Fourier series that is smoother from one line to the next, each time with other random shifts. That changes the given tables of Seebeck coefficients and conductivities by 2% or less, with a coefficient's size taken as at least 86 μV/K and at most 500.", "The values without an axis are for grains of all orientations side by side. It can conduct under 5% as well along c as it does at best, so the coefficient there is of little use.", "The highest power factor is sought among the dopings of 10¹⁷ to 10²¹ per cm³ that give the coefficient the carriers' own sign, and leave the Fermi level within 0.5 eV of the gap. At 900 K it is still rising at one of those limits."]}, "run_times": {"this_property": ["r²SCAN+SOC single point with band energies, 3 runs (16 atoms, 36 k-points): from 19 s (bands at 27 k-points) to 37 s (bands at 96 k-points) on 16 vCPUs (AMD EPYC), summing to 77 s.", "r²SCAN+SOC single point with band energies (16 atoms, 36 k-points, bands at 177 k-points): 49 s on 16 vCPUs (Intel Xeon).", "BoltzTraP2, band interpolation and Boltzmann transport, 3 runs (16 atoms, 14 bands): from 20 s to 23 s (both of those: 296 irreducible k-points) on 4 vCPUs (AMD EPYC), summing to 66 s.", "BoltzTraP2, band interpolation and search for valleys (16 atoms, 14 bands, 125 irreducible k-points): 2 s on 4 vCPUs (AMD EPYC).", "Together these used 38 vCPU-minutes."]}}